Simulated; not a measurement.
{"formula": "BaLa2Ag2In2", "space_group": "R-3m", "property": "Bader charges", "method": {"name": "r²SCAN, with Bader's analysis of the density", "program": "our DFT code", "known_error": "In our tests on over 100 crystals, our DFT code's and VASP's mean charges of an element differed by 0.01 e in the median, and by about 0.3 e at most, in perchlorates, where our DFT code's match a calculation with all the electrons."}, "notes": ["A Bader charge is not an oxidation state: in a salt it's usually smaller, and in an alloy it also counts how the atoms share the space.", "Our own script averages the atoms' charges, and gives any maximum of the density on a bond between two like atoms of a non-metal or metalloid to those atoms.", "Electrons between the atoms, as in an electride, count as an atom's unless the density has a maximum there."], "structure": {"cell": {"a": 5.017, "c": 30.148}, "sites": [["Ba", "3a", 0, 0, 0], ["La", "6c", 0, 0, 0.1291], ["Ag", "6c", 0, 0, 0.4134], ["In", "6c", 0, 0, 0.2514]], "relaxed_in": "r²SCAN", "starting_structure": "a calculated one from the Alexandria database"}, "values": {"mean_charges_e": {"Ba": 1.26, "La": 1.12, "Ag": -0.85, "In": -0.9}, "mean_basin_volumes_Å3": {"Ba": 31.4, "La": 28.0, "Ag": 31.0, "In": 34.8}}, "ground_state": {"method": "r²SCAN", "program": "our DFT code", "energy_above_hull_meV_per_atom": 87, "magnetic_order": "none"}, "run_times": {"this_property": ["Our DFT code, r²SCAN single point with Bader charges (7 atoms, 400 k-points): 31 s on 4 vCPUs (Intel Xeon)."]}}